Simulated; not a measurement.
{"formula": "Y3Rh", "space_group": "Cmcm", "property": "relaxed structure and formation energy", "method": {"name": "r²SCAN", "program": "dft", "known_error": "On alloys and other crystals with few anions or none in our tests, it missed measured formation enthalpies by 0.05 eV per atom and volumes by 1.5% on average. Its competing phases and elements may have used any of our builds. Put on one zero, their energies agreed within 0.13 meV per atom in nine of ten, but about one magnetic run in fifty ended in another state."}, "notes": ["A learned potential took the relaxation's first steps, and DFT finished it. No distortion of lower symmetry was looked for, except any that an order of spins or orbitals brings, so the crystal may be unstable against one.", "The hull is built from a list of measured and predicted phases of these elements, in the same method. Most of those were relaxed by a learned potential and then loosely by DFT, which in a few left the potential's cell as it was.", "In our tests the cohesive energies of 22 transition metals missed by 0.4 eV per atom on average, and a compound carries its elements' errors in proportion.", "The states at the Fermi level are averaged over about 0.1 eV.", "A label such as Y1 counts that element's sites, in the structure's order.", "The formation energy is relative to hcp Y (ferromagnetic in r²SCAN, unlike the real metal; the moments lower that metal by about 40 meV per Y atom) and fcc Rh."], "caution": "Some of these results are doubtful; see the notes after them.", "structure": {"cell": {"a": 3.78, "b": 12.24, "c": 9.455}, "sites": [["Y", "4c", 0, 0.0789, 0.25], ["Y", "8f", 0, 0.3596, 0.0686], ["Rh", "4c", 0, 0.7528, 0.25]], "relaxed_in": "r²SCAN", "before_relaxation": {"source": "a calculated one from the Open Quantum Materials Database", "space_group": "Cmcm", "cell": {"a": 3.821, "b": 11.99, "c": 9.401}, "sites": [["Y", "4c", 0, 0.076, 0.25], ["Y", "8f", 0, 0.3613, 0.0674], ["Rh", "4c", 0, 0.754, 0.25]]}}, "values": {"formation_energy_eV_per_atom": -0.483, "energy_above_hull_meV_per_atom": 37, "cohesive_energy_eV_per_atom": 4.93, "band_gap_eV": 0.0, "states_at_fermi_level_per_eV_per_atom": 1.0, "unenhanced_sommerfeld_coefficient_mJ_per_K2_per_mol_of_atoms": 2.35, "density_g_per_cm3": 5.61, "volume_Å3_per_atom": 27.34, "magnetic_order": "ferromagnetic", "kind_of_order_is_decided_in_this_method": false, "net_moment_μB_per_formula_unit": 0.74, "dimensions_of_bonding": 3, "is_polar": false, "nearest_neighbours_Å": {"Y–Rh": 2.85}, "neighbours": {"Y1": "2 Rh at 2.85 Å (83° apart) and 12 Y at 3.63 to 3.84 Å", "Y2": "3 Rh (2 at 2.87 and 1 at 3.31 Å, the nearest two 82° apart) and 11 Y at 3.43 to 3.84 Å", "Rh": "8 Y (2 at 2.85, 4 at 2.87 and 2 at 3.31 Å)"}, "shortest_distances_of_other_pairs_Å": {"Rh–Rh": 3.78}, "lowest_mixture_of_other_formulas": [{"formula": "Y5Rh2", "space_group": "C2/c", "share_of_atoms": 0.875, "formation_energy_eV_per_atom": -0.586, "structure_is_by_analogy": true}, {"formula": "Y", "share_of_atoms": 0.125}], "energy_above_that_mixture_meV_per_atom": 30}, "measured": ["Measured on RhY3 (Pnma): band gap 0 eV (a metal, no gap)."], "notes_on_the_results": {"notes": ["The crystal lies 37 meV per atom above another structure of this formula, one from the Materials Project in space group Pnma. That structure has a formation energy of −0.520 eV per atom and 27.2 Å³ per atom, and is listed with 16 atoms in its primitive cell. On its own mesh of k-points, that structure's gap is zero in r²SCAN. The Materials Project or the COD lists a sample in that space group.", "The magnetic order is undecided, since a rougher run with opposed spins, which are slight within the atomic spheres, ended near or below parallel spins and wasn't followed up. DFT often gives a metal weak moments that the real one lacks, so this one's may not be real."]}, "run_times": {"relaxation_and_ground_state": ["The learned potential PET-MAD, first guess at the structure, which DFT may not use (8 atoms): 12 s on 4 vCPUs (AMD EPYC).", "r²SCAN single point, 11 runs (8 atoms): from 9 s (162 k-points, light settings) to 4.3 min (162 k-points, spin-polarised, light settings) on 4 vCPUs (Intel Xeon), summing to 14 min.", "r²SCAN single point (8 atoms, 432 k-points, spin-polarised): 31 s on 16 vCPUs (Intel Xeon).", "r²SCAN relaxation, 2 runs (8 atoms, 160 k-points): 16 s (6 steps) and 43 s (spin-polarised, 5 steps) on 16 vCPUs (Intel Xeon).", "r²SCAN single point with band energies (8 atoms, 432 k-points, bands at 187 k-points, spin-polarised): 37 s on 16 vCPUs (Intel Xeon).", "Together these used 89 vCPU-minutes."]}}